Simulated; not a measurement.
{"formula": "Ag3Te2", "space_group": "Ibam", "property": "plasma frequency and Fermi velocity", "method": {"name": "r²SCAN", "program": "The DFT code and BoltzTraP2 26.3.1", "known_error": "In our tests on 28 metals, its plasma frequencies missed the measured ones by 13% in the median and were mostly too high, most of all in the magnets Fe and FeSn, at 1.7 and 2.6 times the measured."}, "notes": ["BoltzTraP2 interpolated the bands from 2647 irreducible k-points. The sums over the Fermi surface are at 300 K, without spin–orbit coupling. The plasma frequency is Drude's, unscreened. All electrons are taken to have one mean free path λ, which isn't calculated. Correlations that make electrons heavier are left out."], "structure": {"cell": {"a": 6.985, "b": 11.641, "c": 5.927}, "sites": [["Ag", "4a", 0, 0, 0.25], ["Ag", "8j", 0.1836, 0.382, 0], ["Te", "8j", 0.2293, 0.6401, 0]], "relaxed_in": "r²SCAN", "starting_structure": "a calculated one from the Alexandria database"}, "values": {"plasma_frequency_eV": 3.42, "rms_fermi_velocity_1e5_m_per_s": 5.06, "resistivity_times_mean_free_path_1e-16_ohm_m2": 23.9, "lowest_plasma_frequency_eV": 1.78, "highest_plasma_frequency_eV": 4.54, "resistivity_times_mean_free_path_along_best_axis_1e-16_ohm_m2": 14.4, "resistivity_times_mean_free_path_along_worst_axis_1e-16_ohm_m2": 58.3}, "ground_state": {"method": "r²SCAN", "program": "dft", "energy_above_hull_meV_per_atom": 31, "magnetic_order": "none"}, "notes_on_the_results": {"notes": ["The plasma frequency is 4.54 eV along c, 3.38 along b and 1.78 along a, with a root mean square of 3.42. On their own k-mesh, these sums have 0.42 states per eV and atom at the Fermi level.", "The resistivity times λ is 14.4 × 10⁻¹⁶ Ω m² along c, 25.6 along b and 58.3 along a, with a harmonic mean of 23.9."]}, "run_times": {"this_property": ["r²SCAN single point with band energies, 12 runs (10 atoms, 240 k-points): from 9 s (bands at 152 k-points) to 47 s (bands at 320 k-points) on 16 vCPUs, summing to 4.8 min.", "BoltzTraP2, band interpolation and Boltzmann transport, 5 runs (10 atoms, 5 bands): from 4 s (58 irreducible k-points) to 35 s (2,647 irreducible k-points) on 4 vCPUs (Intel Xeon), summing to 55 s.", "Together these used 80 vCPU-minutes."]}}